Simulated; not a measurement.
{"formula": "Y2Bi", "space_group": "I4/mmm", "property": "optical response and colour of a metal", "method": {"name": "r²SCAN+rVV10", "program": "dft", "known_error": "In our tests on 21 metals, its reflectance near 633 nm missed the measured one by 4 percentage points in the median, but by 19 to 28 in copper, TiN and AuAl₂, and in an earlier test by 38 in VN."}, "notes": ["The spectrum is that of independent particles, without local fields or spin–orbit coupling. The free electrons' damping isn't calculated, but taken as 0.1 eV. The transitions between bands are smeared by 0.1 eV, and their lifetimes, which would smooth peaks and dips, are left out.", "A reflectance is a flat surface's at normal incidence, and the colour is that of its mirror reflection in daylight. They and ε are means over polarisations. The film is free-standing and has that mean ε, and the sunlight is AM1.5G. The sphere is far smaller than the wavelength, and a value for a range is a mean over photon energy. The dip is the lowest clear local minimum from 390 to 750 nm, and its place is only rough.", "These are the figures of the magnetic order that is given, and can change much with that order. The plasma energy and colour can be far off if the moments are false.", "The lowest plasmon is taken as the first energy at which ε₁ rises through zero with an ε₂ under 2, or under 5 if that zero is sharp. The strongest peak of energy loss can lie far higher. Over 8 eV ε₁ often grazes zero, so the plasmon can be many eV wide, and another zero could have counted. Its energy hasn't been tested against measurement.", "The remaining notes are on the crystal's structure and ground state.", "r²SCAN+rVV10 can give a metal moments that are too large, or that the real one lacks, and can choose the wrong order."], "caution": "The crystal's structure or ground state is in some doubt; see the notes after the results.", "structure": {"cell": {"a": 4.519, "c": 17.237}, "sites": [["Y", "4c", 0, 0.5, 0], ["Y", "4e", 0, 0, 0.1778], ["Bi", "4e", 0, 0, 0.3617]], "relaxed_in": "r²SCAN+rVV10", "starting_structure": "a calculated one, made by putting other elements into a structure from the Materials Project or the Crystallography Open Database and relaxing it with the learned potential PET-OMat"}, "values": {"unscreened_plasma_energy_of_free_electrons_eV": 2.9, "least_unscreened_plasma_energy_over_polarisations_eV": 2.08, "polarisation_of_plasmon_and_onset": "across c", "lowest_plasmon_eV": 13.58, "interband_onset_eV": null, "reflectance_percent": {"450 nm": 41, "550 nm": 35, "633 nm": 35, "650 nm": 35}, "permittivity_at_633_nm": {"ε1": 5.5, "ε2": 9.3}, "dip_in_reflectance": {"wavelength_nm": 580, "reflectance_percent": 34}, "interband_ε2": {"0.5 eV": 28, "0.75 eV": 20, "1 eV": 18, "1.25 eV": 14, "1.5 eV": 11, "2 eV": 9.0, "3 eV": 13, "5 eV": 10}, "colour_CIELAB": {"L*": 66, "a*": 1, "b*": -6, "C*": 6}, "sunlight_absorbed_by_an_opaque_piece_percent": 57, "daylight_through_a_10_nm_film_percent": 41, "width_of_hyperbolic_range_eV": 0.0, "absorption_of_a_small_sphere_in_water_um2_per_um3": {"400 to 700 nm": 13, "700 to 1350 nm": 8.7}, "mean_interband_ε2_from_800_to_2500_nm": 17}, "ground_state": {"method": "r²SCAN+rVV10", "program": "dft", "energy_above_hull_meV_per_atom": 28, "magnetic_order": "ferromagnetic"}, "notes_on_the_results": {"notes": ["The free electrons' plasma energy is 2.90 eV (3.2 across c and 2.1 along c). The plasmon is given for light polarised across c, where the crystal conducts best. That polarisation's ε₁ first rises through zero at 1.24 eV, but with an ε₂ of 14 that is too damped to count as a plasmon. The lowest zero that is sharp, or has little loss, is the plasmon at 13.58 eV.", "Up to 8 eV, the mean ε₂ of the transitions between bands has a local peak of 13 at 2.9 eV. For light polarised across c, the ε₂ of the transitions between bands is already over 1 at 0.3 eV, the lowest energy that is looked at, so no onset is given. A clear window, in which it stays under 1 just above the plasmon, is looked for only where the plasmon lies under 5 eV.", "At 633 nm, depending on the polarisation, it reflects 33% across c and 38% along c, a contrast of 5 points.", "The absorption of a small sphere of it in water has no strong, clear peak between 0.5 and 5 eV, but rises to 49 μm² per μm³ by 5 eV. The sphere's plasmon needs ε₁ near −3.5 and a small ε₂.", "From 0.37 eV to 1.24 eV, ε₁ is negative for one polarisation and positive for another, and that is the widest of several such stretches. But to count as hyperbolic it has to be larger in size than ε₂ in both, and no such range is 0.05 eV wide. Within that stretch it comes nearest at 0.70 eV, where ε is −7.6 + 24i across c and 5.9 + 19i along c.", "The remaining notes are on the crystal's structure and ground state.", "Another structure of this formula, one from OQMD in space group P4/nmm, lies 27 meV per atom below the crystal."]}, "run_times": {"this_property": ["r²SCAN+rVV10 single point with independent-particle optics (6 atoms, 512 k-points, 109 bands, k·p interpolation between the k-points, spin-polarised): 2.2 min on 4 vCPUs (AMD EPYC)."]}}